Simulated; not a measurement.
{"formula": "LaY2Se3", "space_group": "Immm", "property": "optical response and colour of a metal", "method": {"name": "r²SCAN+rVV10", "program": "dft", "known_error": "In our tests on 21 metals, its reflectance near 633 nm missed the measured one by 4 percentage points in the median, but by 19 to 28 in copper, TiN and AuAl₂, and in an earlier test by 38 in VN."}, "notes": ["The spectrum is that of independent particles, without local fields or spin–orbit coupling. The free electrons' damping isn't calculated, but taken as 0.1 eV. The transitions between bands are smeared by 0.1 eV, and their lifetimes, which would smooth peaks and dips, are left out.", "A reflectance is a flat surface's at normal incidence, and the colour is that of its mirror reflection in daylight. They and ε are means over polarisations. The film is free-standing and has that mean ε, and the sunlight is AM1.5G. The sphere is far smaller than the wavelength, and a value for a range is a mean over photon energy.", "r²SCAN+rVV10 misplaces the f levels of La, so the transitions from or to them are unreliable.", "The lowest plasmon is taken as the first energy at which ε₁ rises through zero with an ε₂ under 2, or under 5 if that zero is sharp. The strongest peak of energy loss can lie far higher. Over 8 eV ε₁ often grazes zero, so the plasmon can be many eV wide, and another zero could have counted. Its energy hasn't been tested against measurement."], "structure": {"cell": {"a": 4.111, "b": 5.87, "c": 12.487}, "sites": [["La", "2a", 0, 0, 0], ["Y", "4i", 0, 0, 0.3387], ["Se", "2d", 0.5, 0, 0.5], ["Se", "4j", 0.5, 0, 0.1782]], "relaxed_in": "r²SCAN+rVV10", "starting_structure": "a calculated one from the Alexandria database"}, "values": {"unscreened_plasma_energy_of_free_electrons_eV": 5.45, "least_unscreened_plasma_energy_over_polarisations_eV": 5.11, "polarisation_of_plasmon_and_onset": "along b", "lowest_plasmon_eV": 11.72, "interband_onset_eV": null, "reflectance_percent": {"450 nm": 16, "550 nm": 44, "633 nm": 59, "650 nm": 61}, "permittivity_at_633_nm": {"ε1": -3.6, "ε2": 3.3}, "interband_ε2": {"0.5 eV": 24, "0.75 eV": 7.3, "1 eV": 3.9, "1.25 eV": 2.9, "1.5 eV": 2.3, "2 eV": 2.9, "3 eV": 1.6, "5 eV": 6.5}, "plasmonic_quality_−ε1/ε2_at_633_nm": 1.1, "colour_CIELAB": {"L*": 72, "a*": 3, "b*": 39, "C*": 39}, "sunlight_absorbed_by_an_opaque_piece_percent": 36, "daylight_through_a_10_nm_film_percent": 72, "width_of_hyperbolic_range_eV": 0.0, "absorption_of_a_small_sphere_in_water_um2_per_um3": {"400 to 700 nm": 47, "700 to 1350 nm": 9.2}, "mean_interband_ε2_from_800_to_2500_nm": 6.1}, "ground_state": {"method": "r²SCAN+rVV10", "program": "dft", "energy_above_hull_meV_per_atom": 18, "magnetic_order": "none"}, "notes_on_the_results": {"notes": ["The free electrons' plasma energy is 5.45 eV (5.4 along a, 5.8 along b and 5.1 along c). The plasmon is given for light polarised along b, where the crystal conducts best. That polarisation's ε₁ first rises through zero at 2.67 eV, but with an ε₂ of 2.1 that is too damped to count as a plasmon. With such a loss a zero counts only if its width is under a fifth of its energy, and this one's width is 0.87 eV. The lowest zero that is sharp, or has little loss, is the plasmon at 11.72 eV.", "Up to 8 eV, the mean ε₂ of the transitions between bands has local peaks of 2.9 at 2.0 eV and 8.3 at 6.2 eV. For light polarised along b, the ε₂ of the transitions between bands is already over 1 at 0.3 eV, the lowest energy that is looked at, so no onset is given. A clear window, in which it stays under 1 just above the plasmon, is looked for only where the plasmon lies under 5 eV.", "At 633 nm, by axis, ε is −3.9 + 2.6i along a, −3.0 + 4.6i along b and −4.0 + 2.6i along c. Depending on the polarisation, it reflects 63% along a, 49% along b and 65% along c, a contrast of 16 points.", "Between 0.5 and 5 eV, a small sphere of it in water absorbs with its most prominent peak at 2.05 eV, where its cross-section for each volume is 71 μm² per μm³ and ε is −3.2 + 2.4i for the polarisation that absorbs most. The sphere's plasmon needs ε₁ near −3.5 and a small ε₂.", "From 7.45 eV to 7.65 eV, ε₁ is negative for one polarisation and positive for another, and that is the widest of several such stretches. But to count as hyperbolic it has to be larger in size than ε₂ in both, and no such range is 0.05 eV wide. Within that stretch it comes nearest at 7.48 eV, where ε is 0.18 + 6.8i along a, 0.30 + 7.5i along b and −0.31 + 8.3i along c.", "The remaining notes are on the crystal's structure and ground state.", "The crystal lies 18 meV per atom above another structure of this formula, one from OQMD in space group P-3m1."]}, "run_times": {"this_property": ["r²SCAN+rVV10 single point with independent-particle optics (6 atoms, 432 k-points, 107 bands, k·p interpolation between the k-points): 2.0 min on 4 vCPUs (AMD EPYC)."]}}